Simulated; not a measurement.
{"formula": "Zr2V3Al", "space_group": "R-3m", "property": "magnetic moments under pressure", "method": {"name": "r²SCAN, from cells of slightly less and more volume with the shape and atoms relaxed, at 0 K", "program": "dft", "known_error": "In our tests of r²SCAN on three strongly magnetic metals, the net moment's fall with pressure was within 12% of the measured one in two of them, but three times too small in YFe₂, and in 29 crystals whose d ln m/d ln V was 1 or more, another meta-GGA found no magnetic order in half, and typically differed by a factor of two in the rest."}, "notes": ["r²SCAN can give V, Cr or Mn moments that are too large, or that the real metal lacks, and may then make it far too soft. In one test, on ten metals in which a third or more of the atoms were of those elements and had at least 1 μB, three bulk moduli were 24 to 43% below the measured ones, and the rest within 18%.", "The remaining notes are on the crystal's structure and ground state.", "r²SCAN can give a metal moments that are too large, or that the real one lacks, and can choose the wrong order."], "caution": "The crystal's structure or ground state is in some doubt; see the notes after the results.", "values": {"log_moment_slope_with_log_volume": 3.49, "hydrostatic_bulk_modulus_GPa": 102}, "structure": {"cell": {"a": 5.187, "c": 13.503}, "sites": [["Zr", "6c", 0, 0, 0.3779], ["V", "9d", 0.5, 0, 0.5], ["Al", "3a", 0, 0, 0]], "relaxed_in": "r²SCAN", "starting_structure": "a calculated one from the Alexandria database"}, "ground_state": {"method": "r²SCAN", "program": "dft", "energy_above_hull_meV_per_atom": 64, "magnetic_order": "antiferromagnetic"}, "notes_on_the_results": {"notes": ["With 2% less and more volume (steps of 0.02 in ln V), and the shape and atoms relaxed, in the same magnetic order, the pressure changes by +2.10 and −1.99 GPa, which is a bulk modulus of 102 GPa. Each 1% of volume changes a by 0.38% and c by 0.24%.", "The integral of the spin density's size, which is 0.96 μB per atom, changes by −7.32% when squeezed and by +6.66% when stretched, so d ln m/d ln V is 3.49.", "The remaining notes are on the crystal's structure and ground state.", "In its magnetic order, a distortion strains the crystal by up to 1.5% and shifts atoms by up to 0.09 Å, which is averaged out in the structure that is given."]}, "run_times": {"this_property": ["r²SCAN relaxation in a fixed cell, 7 runs (12 atoms, 480 k-points, spin-polarised): from 34 s (3 steps) to 2.1 min (5 steps) on 16 vCPUs, summing to 10 min."]}}